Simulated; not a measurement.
{"formula": "Sr6MgCu2", "space_group": "Immm", "property": "relaxed structure and formation energy", "method": {"name": "r²SCAN", "program": "dft", "known_error": "On alloys and other crystals with few anions or none in our tests, it missed measured formation enthalpies by 0.05 eV per atom and volumes by 1.5% on average. Its competing phases and elements may have used any of our builds. Put on one zero, their energies agreed within 0.13 meV per atom in nine of ten, but about one magnetic run in fifty ended in another state."}, "notes": ["A learned potential took the relaxation's first steps, and DFT finished it. No distortion of lower symmetry was looked for, except any that an order of spins or orbitals brings, so the crystal may be unstable against one.", "The hull is built from a list of measured and predicted phases of these elements, in the same method. Most of those were relaxed by a learned potential and then loosely by DFT, which in a few left the potential's cell as it was.", "In our tests the cohesive energies of 22 transition metals missed by 0.4 eV per atom on average, and a compound carries its elements' errors in proportion.", "The states at the Fermi level are averaged over about 0.1 eV.", "A label such as Sr1 counts that element's sites, in the structure's order.", "The formation energy is relative to fcc Sr (ferromagnetic in r²SCAN, unlike the real metal; the moments lower that metal by about 8 meV per Sr atom), hcp Mg and fcc Cu.", "Our list of phases has no other structure of this formula, so none was compared.", "r²SCAN can give a metal moments that are too large, or that the real one lacks, and can choose the wrong order."], "caution": "Some of these results are doubtful; see the notes after them.", "structure": {"cell": {"a": 10.582, "b": 11.146, "c": 11.698}, "sites": [["Sr", "8l", 0, 0.1912, 0.2414], ["Sr", "8m", 0.3189, 0, 0.3335], ["Sr", "8n", 0.2887, 0.1785, 0], ["Mg", "2a", 0, 0, 0], ["Mg", "2c", 0.5, 0.5, 0], ["Cu", "4g", 0, 0.3143, 0], ["Cu", "4j", 0.5, 0, 0.106]], "relaxed_in": "r²SCAN", "before_relaxation": {"source": "a calculated one from the Alexandria database", "space_group": "Immm", "cell": {"a": 10.619, "b": 10.951, "c": 11.805}, "sites": [["Sr", "8l", 0, 0.1931, 0.2428], ["Sr", "8m", 0.3164, 0, 0.3316], ["Sr", "8n", 0.2876, 0.1811, 0], ["Mg", "2a", 0, 0, 0], ["Mg", "2c", 0.5, 0.5, 0], ["Cu", "4g", 0, 0.3161, 0], ["Cu", "4j", 0.5, 0, 0.1083]]}}, "values": {"formation_energy_eV_per_atom": 0.007, "energy_above_hull_meV_per_atom": 59, "cohesive_energy_eV_per_atom": 2.25, "band_gap_eV": 0.0, "states_at_fermi_level_per_eV_per_atom": 0.91, "unenhanced_sommerfeld_coefficient_mJ_per_K2_per_mol_of_atoms": 2.15, "density_g_per_cm3": 3.26, "volume_Å3_per_atom": 38.33, "magnetic_order": "ferromagnetic", "kind_of_order_is_decided_in_this_method": false, "net_moment_μB_per_formula_unit": 0.42, "dimensions_of_bonding": 3, "is_polar": false, "nearest_neighbours_Å": {"Cu–Cu": 2.48, "Sr–Cu": 3.14, "Mg–Cu": 3.5, "Sr–Mg": 3.54}, "neighbours": {"Sr1": "2 Cu at 3.14 and 3.88 Å, 2 Mg at 3.54 and 3.70 Å and 9 Sr at 4.03 to 4.26 Å", "Sr2": "3 Cu (1 at 3.28 and 2 at 3.43 Å), 8 Sr at 3.83 to 4.24 Å and 1 Mg at 3.90 Å", "Sr3": "3 Cu (2 at 3.24 and 1 at 3.41 Å), 2 Mg at 3.65 and 4.22 Å and 7 Sr at 3.98 to 4.24 Å", "Mg1": "2 Cu at 3.50 Å and 8 Sr (4 at 3.54 and 4 at 3.65 Å)", "Mg2": "12 Sr (4 at 3.70, 4 at 3.90 and 4 at 4.22 Å) [icosahedron]", "Cu1": "8 Sr (2 at 3.14, 2 at 3.41 and 4 at 3.43 Å) and 1 Mg at 3.50 Å", "Cu2": "1 Cu at 2.48 Å and 8 Sr (4 at 3.24, 2 at 3.28 and 2 at 3.88 Å)"}, "lowest_mixture_of_other_formulas": [{"formula": "SrCu", "space_group": "P6_3/mmc", "share_of_atoms": 0.444, "formation_energy_eV_per_atom": -0.076, "structure_is_from": "the Materials Project"}, {"formula": "Sr", "share_of_atoms": 0.389}, {"formula": "SrMg2", "space_group": "P6_3/mmc", "share_of_atoms": 0.167, "formation_energy_eV_per_atom": -0.111, "structure_is_from": "the Materials Project"}], "energy_above_that_mixture_meV_per_atom": 59}, "notes_on_the_results": {"notes": ["The relaxed crystal is itself among the listed phases, one from Alexandria.", "The magnetic order is undecided, since no order with opposed spins was tried."]}, "run_times": {"relaxation_and_ground_state": ["The learned potential PET-MAD, first guess at the structure, which DFT may not use (18 atoms): 11 s on 4 vCPUs (AMD EPYC).", "r²SCAN single point, 2 runs (18 atoms): 23 s (72 k-points, light settings) and 64 s (16 k-points, spin-polarised) on 4 vCPUs (AMD EPYC).", "r²SCAN single point, 2 runs (18 atoms, 72 k-points, spin-polarised, light settings): 34 s each on 16 vCPUs (AMD EPYC).", "r²SCAN relaxation, 5 runs (18 atoms): from 24 s (5×5×5 k-mesh, 3 steps) to 90 s (5×5×5 k-mesh, spin-polarised, 3 steps) on 16 vCPUs (AMD EPYC), summing to 5.0 min.", "r²SCAN single point with band energies (18 atoms, 5×5×5 k-mesh, bands at 70 k-points, spin-polarised): 1.9 min on 16 vCPUs (AMD EPYC).", "Together these used 2.2 vCPU-hours."]}}